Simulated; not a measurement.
{"formula": "SrLa2TiN4", "space_group": "Cmcm", "property": "electronic permittivity and Born charges", "method": {"name": "HSE06 perturbation theory, with the ions held, on the structure from r²SCAN", "program": "dft", "known_error": "In our tests of HSE06 on 19 crystals without moments, the electronic permittivity was typically 2% from the measured one, and at worst 35% too low."}, "notes": ["The indices and the reflectance, at normal incidence, hold well below the gap and above the vibrations, and the polarisability is by Clausius and Mossotti's relation. A single permittivity is a mean over directions, and the single index and the reflectance follow from the mean electronic permittivity. The principal indices are listed lowest first, and the birefringence is their spread.", "Tensors have x along a and y in the plane of a and b, and a Born tensor is that of the atom at its site's listed position, with a row for each direction of the field. An element's sites are numbered in the structure's order.", "The remaining notes are on the crystal's structure and ground state.", "The gap in r²SCAN is typically 20 to 30% too narrow, by our tests."], "caution": "Some of these results are doubtful; see the notes after them.", "structure": {"cell": {"a": 3.636, "b": 12.44, "c": 12.525}, "sites": [["Sr", "4c", 0, 0.1075, 0.25], ["La", "8f", 0, 0.3706, 0.0387], ["Ti", "4c", 0, 0.8288, 0.25], ["N", "4a", 0, 0, 0], ["N", "4c", 0, 0.4049, 0.25], ["N", "8f", 0, 0.2612, 0.6305]], "relaxed_in": "r²SCAN", "starting_structure": "a calculated one from the Alexandria database"}, "values": {"electronic_permittivity": 6.52, "refractive_index": 2.55, "principal_refractive_indices": [2.494, 2.568, 2.598], "birefringence": 0.103, "reflectance_below_the_gap": 0.191, "electronic_polarisability_Å3_per_formula_unit": 21.9, "electronic_permittivity_tensor": [[6.59, 0, 0], [0, 6.22, 0], [0, 0, 6.75]], "born_charges_e": [{"site": "Sr", "mean": 2.34, "tensor": [[2.21, 0, 0], [0, 2.83, 0], [0, 0, 1.97]]}, {"site": "La", "mean": 4.14, "tensor": [[4.28, 0, 0], [0, 3.98, -0.18], [0, -0.27, 4.17]]}, {"site": "Ti", "mean": 3.56, "tensor": [[4.03, 0, 0], [0, 2.18, 0], [0, 0, 4.49]]}, {"site": "N1", "mean": -3.96, "tensor": [[-5.0, 0, 0], [0, -4.44, 0.87], [0, 0.98, -2.46]]}, {"site": "N2", "mean": -3.41, "tensor": [[-4.79, 0, 0], [0, -2.37, 0], [0, 0, -3.06]]}, {"site": "N3", "mean": -3.41, "tensor": [[-2.51, 0, 0], [0, -3.08, 0.9], [0, 1.37, -4.64]]}]}, "ground_state": {"method": "r²SCAN", "program": "dft", "energy_above_hull_meV_per_atom": 99, "magnetic_order": "none"}, "notes_on_the_results": {"notes": ["Those differ slightly, which adds to the error of any difference between the runs, and can by itself fail a check.", "The field's k-mesh was a little too coarse. So HSE06's response is corrected by two thirds of the change that r²SCAN shows from that mesh to a converged one, since HSE06's electronic permittivity changed by about that share in our tests. Uncorrected, the mean electronic permittivity is 6.45.", "Where the gap without exact exchange is narrow or closed, as it is here, HSE06's electronic permittivity can be far off.", "The structure's stability wasn't tested in HSE06. In r²SCAN a vibration at Γ is imaginary, at 100i cm⁻¹."]}, "run_times": {"this_property": ["HSE06 single point (16 atoms, 20 k-points): 15 s on 16 vCPUs (Intel Xeon).", "HSE06 DFPT permittivity and Born charges with their ground state (16 atoms, 20 k-points): 14 min on 16 vCPUs (Intel Xeon).", "r²SCAN DFPT permittivity and Born charges with their ground state (16 atoms, 20 k-points): 80 s on 16 vCPUs (Intel Xeon).", "r²SCAN DFPT permittivity and Born charges with their ground state (16 atoms, 80 k-points, further k-points of its own for the field's response): 29 s on 16 vCPUs (AMD EPYC).", "Together these used 4.3 vCPU-hours."]}}